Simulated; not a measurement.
{"formula": "MgAl2SiN4", "space_group": "I-42m", "property": "vacancy", "of": {"defect": "Mg vacancy", "charge": 0}, "method": {"name": "r²SCAN supercell, relaxed in a fixed cell", "program": "dft", "known_error": "In 25 pure metals the vacancy's energy was 0.3 eV from the measured one on average and up to 1.1 eV off, and five vacancies other than O's in compounds with a gap were 0.2 to 1.1 eV too low; no alloy or metallic compound was checked, and of magnetic compounds only two oxides, whose O vacancies were 0.3 and 0.9 eV too high."}, "notes": ["It is in a supercell of 96 atoms that repeats every 10.4 Å.", "In the compound the chemical potential of Mg is at most its element's, and wherever it is lower, the vacancy costs less by as much.", "Only the neutral defect was calculated, though in a crystal with a gap a charged one may cost less.", "The remaining notes are on the crystal's structure and ground state.", "The gap in r²SCAN is typically 20 to 30% too narrow, by our tests."], "caution": "Some of these results are doubtful; see the notes after them.", "values": {"formation_energy_with_its_atom_put_in_its_element_eV": 6.63, "the_same_with_no_atom_moved_eV": 6.98, "element_as": "hcp Mg (space group P6_3/mmc)", "change_of_net_moment_muB": 2.0}, "structure": {"cell": {"a": 4.466, "c": 8.417}, "sites": [["Mg", "2a", 0, 0, 0], ["Al", "4d", 0, 0.5, 0.25], ["Si", "2b", 0, 0, 0.5], ["N", "8i", 0.2211, 0.2211, 0.3737]], "relaxed_in": "r²SCAN", "starting_structure": "a calculated one from the Alexandria database"}, "ground_state": {"method": "r²SCAN", "program": "dft", "energy_above_hull_meV_per_atom": 43, "magnetic_order": "none"}, "notes_on_the_results": {"notes": ["Relaxing moves the nearest atoms: 4 N by 0.10 Å outwards.", "The crystal's gap in r²SCAN is 3.81 eV, and the vacancy leaves 1.0 electrons in it, about 0.9 eV above the valence band, and 2.0 empty states in it, about 1.0 eV above the valence band. Further filled levels lie up to about 0.2 eV above the valence band.", "Many real oxides, nitrides and halides trap a hole on one or two anions beside a cation's vacancy, and a functional without exact exchange tends to spread it. So such a vacancy's empty levels may lie much deeper in the gap, and nothing here shows that it is a shallow acceptor.", "A learned potential (PET-OMat) gave DFT its first guess, and found no other low minimum by pushing the atoms around this vacancy. Two further starting structures for DFT had a new bond between two of the vacancy's anions. Those gave no clearly lower form."]}, "run_times": {"this_property": ["The learned potential PET-OMat, relaxations of a supercell with a vacancy (95 atoms, 1 defect position): 35 s on 16 vCPUs (Intel Xeon).", "r²SCAN relaxation in a fixed cell, 7 runs (8 k-points): from 26 s to 1.7 min (both of those: 95 atoms, spin-polarised, 4 steps) on 16 vCPUs, summing to 6.4 min.", "r²SCAN single point, 14 runs (95 atoms, spin-polarised): from 19 s (8 k-points) to 3.9 min (18 k-points) on 16 vCPUs, summing to 15 min.", "r²SCAN single point, 2 runs (8 atoms): 7 s (96 k-points) and 14 s (216 k-points) on 4 vCPUs (Intel Xeon).", "Together these used 5.8 vCPU-hours.", "Its runs, timed or not, include those on the perfect crystal, but not any shared ones behind its element's energy."]}}